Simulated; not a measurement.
{"formula": "Sb2Te2Se", "space_group": "R-3m", "property": "sound speeds, the Debye temperature, and rough estimates of the thermal conductivity", "method": {"name": "Christoffel's equation for sound, starting from the crystal as relaxed in r²SCAN", "program": "dft", "run_in": "r²SCAN", "by_quantity": ["Debye temperature, longitudinal speed of sound, transverse speed of sound: r²SCAN, from the elastic constants"], "in_general": "The elastic constants, from strained cells in the ground state's own method, give the speeds and the Debye temperature. Cahill's model gives the conductivity of a glass, and Slack's formula a rough one for the crystal, with no scattering calculated and the anharmonicity guessed from Poisson's ratio. In our test on 51 measured crystals, with r²SCAN's elastic constants, Slack's was typically off by a factor of 2.6, either way. The ground state's own program gives the stresses. Our own scripts fit the elastic constants to them, and apply the published formulas.", "caveats": ["r²SCAN has no long-range dispersion forces, so any speed that rests on contacts between neutral layers, chains or molecules is unsure."]}, "notes": ["r²SCAN has no long-range dispersion forces, so any speed that rests on contacts between neutral layers, chains or molecules is unsure."], "values": {"longitudinal_sound_speed_of_a_polycrystal_in_km/s": 2.62, "shear_sound_speed_of_a_polycrystal_in_km/s": 1.55, "Debye_mean_of_the_sound_speeds_in_km/s": 1.56, "highest_sound_speed_in_any_direction_in_km/s": 3.56, "lowest_sound_speed_in_any_direction_in_km/s": 1.1, "acoustic_impedance_of_a_polycrystal_in_MRayl": 15.5, "Debye_temperature_from_the_elastic_constants_in_K": 146, "least_lattice_thermal_conductivity_at_300_K_by_Cahill's_model_in_W/(m_K)": 0.31, "lattice_thermal_conductivity_at_300_K_by_Slack's_formula_in_W/(m_K)": 2.2}, "structure": {"cell": {"a": 4.22, "c": 31.446}, "sites": [["Sb", "6c", 0, 0, 0.3905], ["Te", "6c", 0, 0, 0.2213], ["Se", "3a", 0, 0, 0]], "relaxed_in": "r²SCAN", "starting_structure": "a measured one from the Crystallography Open Database"}, "notes_on_the_results": {"notes": ["Sound, from the elastic constants by the DFT code's r²SCAN: in a polycrystal 2.62 km/s lengthwise and 1.55 in shear, from a bulk modulus of 21.5 GPa, a shear modulus of 14.3 GPa and a density of 5.93 g/cm³. Its acoustic impedance is 15.5 MRayl.", "The three waves' speeds in km/s are 3.54, 2.23 and 1.10 along a; 1.75, 1.16 and 1.16 along c. Over all directions they range from 1.10 to 3.56.", "Debye temperature: 146 K, from a mean speed of 1.56 km/s, which is over the single crystal's directions and weights the slowest waves most.", "Cahill's model gives 0.31 W/(m K) at 300 K for the conductivity that its lattice would have as a glass, which is roughly the least that it could have.", "Slack's formula gives 2.2 W/(m K) at 300 K, for 5 atoms in the primitive cell and a Grüneisen parameter of 1.40, which is only guessed from Poisson's ratio, 0.23. No scattering of phonons was calculated."]}, "run_times": {"this_calculation": ["r²SCAN relaxation in a fixed cell for the elastic constants, 5 runs (5 atoms, 16×16×16 k-mesh): from 36 s (3 steps) to 5.3 min (4 steps) on 16 vCPUs, summing to 15 min.", "r²SCAN single point for the elastic constants (5 atoms, 16×16×16 k-mesh): 19 s on 16 vCPUs (Intel Xeon).", "Together these used 4.1 vCPU-hours."]}}